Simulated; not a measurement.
{"defect": "Ge in place of Si", "place": "5.8 Å into the amorphous SiO₂ from interface 1, strained Si₀.₅Ge₀.₅(001) under SiO₂", "stack": "SiO₂ on strained Si₀.₅Ge₀.₅(001)", "series": ["Ge on the Si site of amorphous SiO₂ in a stack of SiO₂ on strained Si₀.₅Ge₀.₅(001), by its depth at interface 1, strained Si₀.₅Ge₀.₅(001) under SiO₂"], "model": "The clean cell has 208 atoms and is 10.9 × 10.9 Å in the plane. It repeats 18 Å of Si₀.₅Ge₀.₅ and 12 Å of amorphous SiO₂, with no vacuum. In the plane the Si₀.₅Ge₀.₅ has r²SCAN's lattice constant of Si (a = 5.444 Å). The alloy is ordered, but its atoms that bond to the film's anions are all Si, and so are those that bear H. Its band edges are those of a 16-atom cell, which in r²SCAN lay within 0.06 eV (about 10% of the gap) of the mean of six random 64-atom ones. The film is one small, fully bonded network of about 2.2 g/cm³, which stands in for the glass. The channel's atoms with one, two and three bonds to O number 2, 5 and 2 at interface 1, and 2, 5 and 0 at interface 2. The cell has the bonds of a model of SiO₂ on Si(001). That is one of 48 networks that were annealed by switching bonds under a model of springs, with six H atoms on chosen sorts of site. The learned potential PET-MAD relaxed the lowest, and r²SCAN chose among eight for a low energy, a clean gap, a small field in the channel and a usual density. The cell was aged until 47 anneals and pushes with PET-MAD proposed nothing that r²SCAN put 0.01 eV lower. r²SCAN then relaxed its atoms and its period. A real interface has many local structures, and this is only one. The disorder of so small a cell leaves a built-in field of about 0.5 V/nm in the film, in HSE06, which shifts its levels with depth.", "method": "Plane-wave PAW DFT in our DFT code, with waves that fade out about a cutoff of 510 eV and end at 561, the one k-point (¼, ¼, ¼) and 0.01 eV of Gaussian smearing. The meta-GGA r²SCAN and the screened hybrid HSE06 each relaxed all the atoms, at a fixed lattice. The learned potential PET-MAD, which knows no charge, relaxed 48 starts near this site and proposed 10 forms. Rough neutral single points, and then the relaxed states' orbitals, suggested which charges could be stable with the Fermi level between about -1.6 and 2.5 eV on HSE06's scale below. No charge past ±4 was tried, nor past ±2 in a cell that differs from the clean one only by an O atom or an added H. r²SCAN relaxed the likeliest forms, and some that were built by rule, with the charge 0, −1 or −2. In each charge that it held, it also relaxed any new form among the lowest two that another learned potential found from those forms and 32 or more distortions. That search had two rounds, whose starts and forms are counted together, repeats included. The second had more and other distortions, and handed up to twice as many forms to r²SCAN. HSE06 relaxed the lowest of them and further starts, with the charge 0 or −1. Each charge's lowest state was then solved again, in every functional, with a free spin and a search for lower electronic states. A charge counts only if it stays at the defect. Its periodic images are removed by this study's own solution of Komsa and Pasquarello's model, with a Gaussian charge and a fitted dipole between layers of calculated permittivity, lined up at the far atoms. As a check, HSE06 relaxed each state again in a cell of twice the area, without that search. A layer's band edges are calculated apart, in the same functional on a k-mesh, and lined up by the potential at its inner atoms. They are the bulk material's, and lack a thin layer's confinement, though a monolayer's are those of the lone sheet. A crystal's have r²SCAN's shift from spin–orbit coupling, which nothing else has, and a glass's lie in the tails of its bands. No energy has vibrations or temperature.", "known_errors": "Against 10 measured levels of dangling bonds at Si and SiC under SiO₂, HSE06 was 0.58 eV off on average (28% of the gap). That failed our check, as it did no better between like cases than predicting no change. On Si its +1/0 levels were on average 0.31 eV too low (28%), and its 0/−1 levels 0.13 eV too high (12%). On SiC those of a C adatom over a second-layer C, which may not be the measured centre, were 2.01 eV too high (62%). Against 46 measured levels of main-group defects in bulk crystals, placed in the middle of such stacks' channels, HSE06 gave a value for 43, and was 0.13 eV off on average (7% of the gap). That missed our marks, but beat predicting no change between like cases. Against 24 measured levels of transition metals placed likewise, HSE06 was 0.18 eV off on average (13% of the gap). That passed our check. Against 9 measured levels in insulators, which are less surely assigned, HSE06 gave a value for 7, and was 0.54 eV off on average (8% of the insulator's calculated gap), mostly too low. That missed our marks, but beat predicting no change between like cases. Against 36 measured valence offsets at insulators, HSE06 was 0.73 eV off on average (36% of their size), mostly too low. That missed our marks, but beat predicting no change between like cases. HSE06's isotropic hyperfine couplings were a median of 22% from 9 measured ones. That missed our marks, but beat predicting no change between like cases. This stack's HSE06 barrier for electrons from Si₀.₅Ge₀.₅ into amorphous SiO₂, as a mean over its interfaces, is 0.70 eV (23%) under one laboratory's measurement. A 4×4 k-mesh moved r²SCAN's formation energies of seven defects by up to 0.03 eV (about 1%) in a stack on Si that is 12 Å wide, and a Si vacancy's by 0.18 eV (about 5%) in one of 11 Å. The search for forms had one round unless the method says two, and it can miss a lower one, above all in a glass. After one round, a harder search put some charge over 0.1 eV lower in r²SCAN in 18 of 70 random defects, by 0.55 eV on average (19% of those formation energies) and up to 1.3. After two, a third round did so in 8 of 50 others, by 0.47 eV on average (23% of those formation energies) and up to 1.0. A state with fewer than two unpaired electrons had our DFT code's light search for lower electronic states, and its standard one lowered none of 180 such states. In 139 defects, VASP's r²SCAN levels on the same structures differed by 0.02 eV on average (0.8% of the first layer's HSE06 gap).", "notes": ["None of the other charges that were tried gave HSE06 a deep level in that range. This cell can't show a shallow level.", "The defect may have further levels in its own layer's wider gap, since a charge whose orbital lies in the bands of Si₀.₅Ge₀.₅ can't be kept on it here."], "conventions": "Edges, levels and orbitals count from each functional's own valence edge of Si₀.₅Ge₀.₅, where that layer comes nearest to the defect. A formation energy has the Fermi level there, and exchanges atoms with Ge and Si. A solid element has its r²SCAN structure, a dense k-mesh, and no spin unless it's Cr, Mn, Fe, Co or Ni. Atoms keep their numbers in the clean stack. The near atoms' places count from the defect's centre, with z across the layers. Each is at its periodic image nearest that, so a bond may cross the cell's edge. An IAO charge is an atom's charge in our DFT code's intrinsic atomic orbitals.", "the_site_in_the_clean_stack_in_HSE06": {"atoms": [{"atom": "Si132", "bonds_angstrom": ["O 1.612", "O 1.618", "O 1.619", "O 1.625"], "bond_angles_degrees": [107.3, 107.6, 107.7, 109.1, 112.3, 112.7], "iao_charge": 1.85}]}, "band_edges_eV": {"HSE06": {"Si₀.₅Ge₀.₅": {"valence": 0.0, "conduction": 0.74}, "amorphous SiO₂": {"valence": -4.34, "conduction": 3.13}}, "HISS": {"Si₀.₅Ge₀.₅": {"valence": 0.0, "conduction": 0.98}, "amorphous SiO₂": {"valence": -4.88, "conduction": 3.66}}, "TASK": {"Si₀.₅Ge₀.₅": {"valence": 0.0, "conduction": 0.72}, "amorphous SiO₂": {"valence": -4.14, "conduction": 4.36}}, "r²SCAN": {"Si₀.₅Ge₀.₅": {"valence": 0.0, "conduction": 0.42}, "amorphous SiO₂": {"valence": -3.72, "conduction": 2.64}}, "G₀W₀ from HSE06, in the bulk crystal, on HSE06's scale, with no like correction to the defect's levels": {"known_error": "G₀W₀'s edges aren't shown to be better than the hybrids'. It has no vertex terms or vibrations, its gap of Si is 1.41 eV, or 26% over the 1.12 measured at room temperature, and a start from r²SCAN made seven crystals' gaps 6 to 15% narrower.", "Si₀.₅Ge₀.₅": {"valence": -0.55, "conduction": 0.43}}}, "lowest held charges as the Fermi level rises through the gap of Si₀.₅Ge₀.₅": {"HSE06": ["0"], "HISS": ["0"], "TASK": ["0"], "r²SCAN": ["0"]}, "charge_states": [{"charge": "0", "formation_energy_eV": {"HSE06": 3.68, "HISS": 3.9, "r²SCAN": 3.76}, "in_HSE06": {"net_spin_moment_mu_B": 0, "atoms": [{"atom": "Ge209", "bonds_angstrom": {"O182": 1.726, "O180": 1.733, "O158": 1.738, "O193": 1.741}, "bond_angles_degrees": [104.4, 107.1, 107.3, 109.7, 113.6, 114.3], "iao_charge": 1.72}], "new_bonds_angstrom": {"O158–Ge209": 1.74, "O180–Ge209": 1.73, "O182–Ge209": 1.73, "O193–Ge209": 1.74}, "largest_move_of_a_host_atom_angstrom": {"within 5 Å": 0.17, "beyond": 0.06}, "included_correction_for_periodic_images_eV": 0.0, "near_atoms_angstrom": {"Ge209": [0.0, 0.0, 0.0], "O182": [1.02, -0.98, 0.98], "O180": [-0.88, 0.98, 1.13], "O158": [-1.09, -1.07, -0.82], "O193": [0.87, 1.08, -1.05], "Si119": [-2.33, 1.65, 1.08], "Si127": [-1.56, -1.19, -2.38], "Si137": [0.83, 2.66, -1.43], "Si141": [1.9, -2.34, 0.94], "O188": [-0.41, -0.41, -3.2], "O168": [-2.77, 1.75, -0.46], "O149": [2.48, -2.54, -0.54], "O198": [-0.69, 3.18, -1.6], "O153": [1.52, 3.48, -0.22], "O194": [2.52, 2.29, 1.92], "O148": [-3.48, 0.71, 1.74], "O181": [-0.9, 0.63, 3.84]}}, "change of HSE06's formation energy in a cell of twice the area, eV": 0.0}], "to_add_to_HSE06's_formation_energies_eV": {"with Si from amorphous SiO₂ that is in equilibrium with the element O": -8.58}, "charges_tried_and_not_held": {"HSE06": {"−1": "an electron lay in the stack's own empty states, wholly or in part"}, "r²SCAN": {"−1": "an electron lay in the stack's own empty states, wholly or in part", "−2": "an electron lay in the stack's own empty states, wholly or in part"}}, "agreement_of_the_functionals": {"formation_energies_of_one_sign": "1 of 1"}, "run_times": ["r²SCAN relaxation in our DFT code (208 atoms): 57 s on 16 vCPUs (AMD EPYC).", "search of the defect's forms with the learned potential PET-MAD, 2 runs (208 atoms): 147 to 180 s each on 16 vCPUs (Intel Xeon).", "r²SCAN single point with a search for lower states in our DFT code (208 atoms): 113 s on 16 vCPUs (AMD EPYC).", "r²SCAN rough single points on the proposed forms in our DFT code, 2 runs (208 atoms): 32 to 110 s each on 16 vCPUs (AMD EPYC 9755).", "r²SCAN relaxation in our DFT code, 6 runs (208 atoms): 15 to 31 s each on one H100.", "relaxations with a learned potential, and not DFT, 2 runs (208 atoms): 2 to 4 s each on one shared H100.", "r²SCAN single point with a search for lower states in our DFT code (208 atoms): 15 s on one H100.", "HSE06 relaxation in our DFT code (208 atoms): 292 s on 16 vCPUs (AMD EPYC).", "HSE06 single point with a search for lower states in our DFT code (208 atoms): 31 s on one H200.", "HSE06 relaxation in our DFT code, 3 runs (208 to 416 atoms): 15 to 66 s each on one H100.", "HSE06 single point with a search for lower states in our DFT code (208 atoms): 34 s on one H100.", "HISS single point with a search for lower states in our DFT code, 2 runs (208 atoms): 64 to 74 s each on one H100.", "TASK single point with a search for lower states in our DFT code (208 atoms): 12 s on one H100.", "TASK single point with a search for lower states in our DFT code (208 atoms): 99 s on 16 vCPUs (AMD EPYC).", "HSE06 relaxation in our DFT code (416 atoms): 37 s on one H200."]}